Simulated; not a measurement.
{"formula": "LaSnSb2", "space_group": "P4/nmm", "property": "plasma frequency and Fermi velocity", "method": {"name": "r²SCAN+rVV10", "program": "The DFT code and BoltzTraP2 26.3.1", "known_error": "In our tests on 28 metals, its plasma frequencies missed the measured ones by 13% in the median and were mostly too high, most of all in the magnets Fe and FeSn, at 1.7 and 2.6 times the measured."}, "notes": ["BoltzTraP2 interpolated the bands from 1440 irreducible k-points. The sums over the Fermi surface are at 300 K, without spin–orbit coupling. The plasma frequency is Drude's, unscreened. All electrons are taken to have one mean free path λ, which isn't calculated. Correlations that make electrons heavier are left out."], "values": {"plasma_frequency_eV": 4.91, "rms_fermi_velocity_1e5_m_per_s": 6.77, "resistivity_times_mean_free_path_1e-16_ohm_m2": 15.8, "lowest_plasma_frequency_eV": 2.98, "highest_plasma_frequency_eV": 5.63, "resistivity_times_mean_free_path_along_best_axis_1e-16_ohm_m2": 12.8, "resistivity_times_mean_free_path_along_worst_axis_1e-16_ohm_m2": 30.2}, "structure": {"origin_choice": 2, "cell": {"a": 4.442, "c": 11.901}, "sites": [["La", "2c", 0.25, 0.25, 0.2826], ["Sn", "2a", 0.75, 0.25, 0], ["Sb", "2b", 0.75, 0.25, 0.5], ["Sb", "2c", 0.25, 0.25, 0.7801]], "relaxed_in": "r²SCAN+rVV10", "starting_structure": "a calculated one from the Alexandria database"}, "ground_state": {"method": "r²SCAN+rVV10", "program": "dft", "energy_above_hull_meV_per_atom": 115, "magnetic_order": "none"}, "notes_on_the_results": {"notes": ["The plasma frequency is 5.63 eV in the ab plane and 2.98 along c, with a root mean square of 4.91. On their own k-mesh, these sums have 0.59 states per eV and atom at the Fermi level.", "The resistivity times λ is 12.8 × 10⁻¹⁶ Ω m² in the ab plane and 30.2 along c, with a harmonic mean of 15.8."]}, "run_times": {"this_property": ["r²SCAN+rVV10 single point with band energies (8 atoms, 196 k-points, bands at 45 k-points): 22 s on 4 vCPUs (Intel Xeon).", "r²SCAN+rVV10 single point with band energies, 8 runs (8 atoms, 196 k-points): from 8 s (bands at 320 k-points) to 32 s (bands at 576 k-points) on 16 vCPUs, summing to 2.4 min.", "BoltzTraP2, band interpolation and Boltzmann transport, 5 runs (8 atoms, 5 bands): from 4 s (45 irreducible k-points) to 18 s (1,440 irreducible k-points) on 4 vCPUs (AMD EPYC), summing to 41 s.", "Together these used 42 vCPU-minutes."]}}